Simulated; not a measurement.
{"series": "O crossing amorphous compounds that are half Ta", "what_changes": "the other half", "about": "These values are gathered from the members' own records, and the series may have further members that aren't given here. A pair of members is compared in the methods that have both. The methods disagree on it if two put it in opposite orders, each by more than any stated margin, and it's otherwise too close to tell if one is within that margin. Signs are counted likewise. A percentage is null where the mean size is within the margin. Agreement between methods doesn't show that they're right.", "quantities": [{"quantity": "the solution energy at a cell's lowest site, from the element's gas (or diamond, or α-boron), in eV", "methods_and_checks": ["Plane-wave PAW DFT in VASP 6.6.1, as means over periodic cells of 100 to 120 atoms that learned potentials quenched. The learned potential PET-MAD-S 1.6 mapped the guest's sites and hops. r²SCAN chose among them, and relaxed the lowest site and the highest saddle. PBEsol and RPBE are single points on those structures, scaled to their own volumes of the host, and may themselves prefer others. No value includes vibrations, and the search can miss a lower site or chain. Between the cells of one glass, the activation energy of diffusion has a standard deviation of about 15%. The solution energy's is 0.06 eV for H in alloys and 0.2 eV in nitrides and carbides (of a typical 0.4 eV), 0.2 to 0.3 eV for N, O and F (about 10%), 0.3 to 0.4 eV for B, C and Cl (35 to 50%), and 0.2, 0.45 and 0.7 eV for He, S and Ar (about 20%). Br's is 0.7 eV, as large as its typical value. A smaller difference between two hosts may be chance. This sort of case hasn't been checked against measurements. For H in metallic glasses, the same calculation mostly gave barriers that were too high, by 30 to 80%, and too low a D."], "members": [{"member": "amorphous TaC", "note": "Its record lists doubts.", "r²SCAN": -4.03, "PBEsol": -3.9, "RPBE": -3.33}, {"member": "amorphous Ta₅₀C₂₅N₂₅", "note": "Its record lists doubts.", "r²SCAN": -4.03, "PBEsol": -4.0, "RPBE": -3.36}, {"member": "amorphous Ta₅₀N₃₂O₁₈", "note": "The chain is one on which the added O atom itself travels. Trading places with the host's own O wasn't searched, and may be easier. Its record lists doubts.", "r²SCAN": -4.32, "PBEsol": -4.26, "RPBE": -3.63}], "agreement": {"margin": 0.05, "all methods": {"on_each_member's_sign": {"agree": 3, "disagree": 0}, "on_each_pair's_order": {"agree": 2, "disagree": 0, "too_close_to_tell": 1}}, "PBEsol against r²SCAN": {"on_each_member's_sign": {"agree": 3, "disagree": 0}, "on_each_pair's_order": {"agree": 2, "disagree": 0, "too_close_to_tell": 1}, "mean_difference": 0.0733, "mean_absolute_difference_as_percent_of_the_mean_size": 1.8, "mean_absolute_difference_in_changes_between_members_as_percent_of_their_mean_size": 34.5}, "RPBE against r²SCAN": {"on_each_member's_sign": {"agree": 3, "disagree": 0}, "on_each_pair's_order": {"agree": 2, "disagree": 0, "too_close_to_tell": 1}, "mean_difference": 0.687, "mean_absolute_difference_as_percent_of_the_mean_size": 16.6, "mean_absolute_difference_in_changes_between_members_as_percent_of_their_mean_size": 10.3}}}, {"quantity": "the activation energy of permeation: the highest saddle on the lowest endless chain, from the element's gas (or diamond, or α-boron), in eV", "methods_and_checks": ["Plane-wave PAW DFT in VASP 6.6.1, as means over periodic cells of 100 to 120 atoms that learned potentials quenched. The learned potential PET-MAD-S 1.6 mapped the guest's sites and hops. r²SCAN chose among them, and relaxed the lowest site and the highest saddle. PBEsol and RPBE are single points on those structures, scaled to their own volumes of the host, and may themselves prefer others. No value includes vibrations, and the search can miss a lower site or chain. Between the cells of one glass, the activation energy of diffusion has a standard deviation of about 15%. The solution energy's is 0.06 eV for H in alloys and 0.2 eV in nitrides and carbides (of a typical 0.4 eV), 0.2 to 0.3 eV for N, O and F (about 10%), 0.3 to 0.4 eV for B, C and Cl (35 to 50%), and 0.2, 0.45 and 0.7 eV for He, S and Ar (about 20%). Br's is 0.7 eV, as large as its typical value. A smaller difference between two hosts may be chance. This sort of case hasn't been checked against measurements. For H in metallic glasses, the same calculation mostly gave barriers that were too high, by 30 to 80%, and too low a D."], "members": [{"member": "amorphous TaC", "note": "Its record lists doubts.", "r²SCAN": -0.51, "PBEsol": -0.37, "RPBE": -0.03}, {"member": "amorphous Ta₅₀C₂₅N₂₅", "note": "Its record lists doubts.", "r²SCAN": -1.44, "PBEsol": -1.39, "RPBE": -0.98}, {"member": "amorphous Ta₅₀N₃₂O₁₈", "note": "The chain is one on which the added O atom itself travels. Trading places with the host's own O wasn't searched, and may be easier. Its record lists doubts.", "r²SCAN": -1.86, "PBEsol": -1.66, "RPBE": -1.36}], "agreement": {"margin": 0.05, "all methods": {"on_each_member's_sign": {"agree": 2, "disagree": 0, "too_close_to_tell": 1}, "on_each_pair's_order": {"agree": 3, "disagree": 0}}, "PBEsol against r²SCAN": {"on_each_member's_sign": {"agree": 3, "disagree": 0}, "on_each_pair's_order": {"agree": 3, "disagree": 0}, "mean_difference": 0.13, "mean_absolute_difference_as_percent_of_the_mean_size": 10.2, "mean_absolute_difference_in_changes_between_members_as_percent_of_their_mean_size": 11.1}, "RPBE against r²SCAN": {"on_each_member's_sign": {"agree": 2, "disagree": 0, "too_close_to_tell": 1}, "on_each_pair's_order": {"agree": 3, "disagree": 0}, "mean_difference": 0.48, "mean_absolute_difference_as_percent_of_the_mean_size": 37.8, "mean_absolute_difference_in_changes_between_members_as_percent_of_their_mean_size": 3.0}}}, {"quantity": "the activation energy of diffusion: the highest saddle on the lowest endless chain, over the lowest site, in eV", "methods_and_checks": ["Plane-wave PAW DFT in VASP 6.6.1, as means over periodic cells of 100 to 120 atoms that learned potentials quenched. The learned potential PET-MAD-S 1.6 mapped the guest's sites and hops. r²SCAN chose among them, and relaxed the lowest site and the highest saddle. PBEsol and RPBE are single points on those structures, scaled to their own volumes of the host, and may themselves prefer others. No value includes vibrations, and the search can miss a lower site or chain. Between the cells of one glass, the activation energy of diffusion has a standard deviation of about 15%. The solution energy's is 0.06 eV for H in alloys and 0.2 eV in nitrides and carbides (of a typical 0.4 eV), 0.2 to 0.3 eV for N, O and F (about 10%), 0.3 to 0.4 eV for B, C and Cl (35 to 50%), and 0.2, 0.45 and 0.7 eV for He, S and Ar (about 20%). Br's is 0.7 eV, as large as its typical value. A smaller difference between two hosts may be chance. This sort of case hasn't been checked against measurements. For H in metallic glasses, the same calculation mostly gave barriers that were too high, by 30 to 80%, and too low a D."], "members": [{"member": "amorphous TaC", "note": "Its record lists doubts.", "r²SCAN": 3.53, "PBEsol": 3.53, "RPBE": 3.3}, {"member": "amorphous Ta₅₀C₂₅N₂₅", "note": "Its record lists doubts.", "r²SCAN": 2.59, "PBEsol": 2.61, "RPBE": 2.38}, {"member": "amorphous Ta₅₀N₃₂O₁₈", "note": "The chain is one on which the added O atom itself travels. Trading places with the host's own O wasn't searched, and may be easier. Its record lists doubts.", "r²SCAN": 2.47, "PBEsol": 2.6, "RPBE": 2.27}], "agreement": {"margin": 0.05, "all methods": {"on_each_member's_sign": {"agree": 3, "disagree": 0}, "on_each_pair's_order": {"agree": 2, "disagree": 0, "too_close_to_tell": 1}}, "PBEsol against r²SCAN": {"on_each_member's_sign": {"agree": 3, "disagree": 0}, "on_each_pair's_order": {"agree": 2, "disagree": 0, "too_close_to_tell": 1}, "mean_difference": 0.05, "mean_absolute_difference_as_percent_of_the_mean_size": 1.7, "mean_absolute_difference_in_changes_between_members_as_percent_of_their_mean_size": 12.3}, "RPBE against r²SCAN": {"on_each_member's_sign": {"agree": 3, "disagree": 0}, "on_each_pair's_order": {"agree": 3, "disagree": 0}, "mean_difference": -0.213, "mean_absolute_difference_as_percent_of_the_mean_size": 7.5, "mean_absolute_difference_in_changes_between_members_as_percent_of_their_mean_size": 2.8}}}]}